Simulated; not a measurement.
{"formula": "MgRu2Sn", "space_group": "P4/mmm", "property": "Mössbauer parameters", "of": {"nucleus": "99Ru"}, "method": {"name": "r²SCAN", "program": "dft", "known_error": "In our tests its isomer shifts missed 11 measured ones by 0.06 mm/s on average, of a range of 1.9."}, "notes": ["The parameters are for atoms at rest. Velocities are for the γ ray of 89.4 keV. The coupling is eQVzz, for the excited level's tabulated quadrupole moment Q of +231 mb (Stone, IAEA, INDC(NDS)-0833, 2021).", "The hyperfine field rests on the calculated magnetic order, leaves out its orbital and dipolar parts, which can be as large, and isn't given as a value. In our tests on two oxides, with parallel spins, it was 0.9 and 2.9 times the measured one.", "The isomer shift is against Ru metal, from the density at the nucleus by a straight line that is fitted to the measured shifts of 11 sites. Four of those are complex ions, which we calculated in salts of our own choice. We haven't compared this nucleus's calculated couplings with measured ones.", "Spin–orbit coupling is left out, which can move the gradients at and beside Sn. In our tests it moved some heavy elements' by next to nothing, and Bi's in Bi₂Se₃ by over half.", "The gradients are those of the magnetic state, whose order, uneven filling of the orbitals or slight distortion can give a site a gradient or an asymmetry that the structure's symmetry forbids."], "caution": "The crystal's structure or ground state is in some doubt; see the notes after the results.", "structure": {"cell": {"a": 4.42, "c": 3.193}, "sites": [["Mg", "1a", 0, 0, 0], ["Ru", "2e", 0, 0.5, 0.5], ["Sn", "1c", 0.5, 0.5, 0]], "relaxed_in": "r²SCAN", "starting_structure": "a calculated one from the Open Quantum Materials Database"}, "values": {"sites": {"Ru": {"isomer_shift_mm_per_s": -0.63, "quadrupole_coupling_mm_per_s": -0.08, "Vzz_1e21_V_per_m2": -1.07, "asymmetry": 0.36, "Vzz_axis": "at right angles to c", "contact_hyperfine_field_T": null}}}, "ground_state": {"method": "r²SCAN", "program": "dft", "energy_above_hull_meV_per_atom": 80, "magnetic_order": "ferromagnetic", "kind_of_order_is_decided_in_this_method": false}, "notes_on_the_results": {"notes": ["At Ru the calculation gives a contact hyperfine field of −3.6 T, counted as positive along the crystal's net spin moment.", "By Löwdin's projections, Ru's d orbitals hold 7.78 electrons, and dxy + dx²−y² − (dxz + dyz)/2 − dz² is −0.16, with z along the axis of Vzz. These counts move charge from anions to cations, so they compare only between sites with like neighbours, and to about 0.03 electron. A positive imbalance makes Vzz more positive, but uneven p orbitals, which aren't counted, often outweigh it.", "The remaining notes are on the crystal's structure and ground state.", "Another structure of this formula, one from the Materials Project in space group Fm-3m, lies 38 meV per atom below the crystal.", "The magnetic order is undecided, since the lowest states are too close to rank with confidence. DFT often gives a metal weak moments that the real one lacks, so this one's may not be real.", "Spin–orbit coupling takes the ground state's largest spin moment from 0.18 to 0.10 μB."]}, "run_times": {"this_property": ["r²SCAN single point with electric field gradients, 2 runs (4 atoms, spin-polarised): 20 s (6,084 k-points) and 43 s (15,552 k-points) on 16 vCPUs (AMD EPYC).", "r²SCAN single point (4 atoms, 3,328 k-points, spin-polarised): 3.0 min on 4 vCPUs (Intel Xeon).", "Together these used 29 vCPU-minutes."]}}